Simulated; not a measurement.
{"formula": "LaNiAs2", "space_group": "Cmcm", "property": "relaxed structure and formation energy", "method": {"name": "r²SCAN", "program": "dft", "known_error": "On compounds other than oxides and halides in our tests, it missed measured formation enthalpies by 0.06 eV per atom and volumes by 1.6% on average. Its competing phases and elements may have used any of our builds. Put on one zero, their energies agreed within 0.13 meV per atom in nine of ten, but about one magnetic run in fifty ended in another state."}, "notes": ["A learned potential took the relaxation's first steps, and DFT finished it. No distortion of lower symmetry was looked for, except any that an order of spins or orbitals brings, so the crystal may be unstable against one.", "The hull is built from a list of measured and predicted phases of these elements, in the same method. Most of those were relaxed by a learned potential and then loosely by DFT, which in a few left the potential's cell as it was.", "In our tests the cohesive energies of 22 transition metals missed by 0.4 eV per atom on average, and a compound carries its elements' errors in proportion.", "The states at the Fermi level are averaged over about 0.1 eV.", "A label such as As1 counts that element's sites, in the structure's order.", "The formation energy is relative to double hcp La, ferromagnetic fcc Ni and black As (not its usual form)."], "caution": "Some of these results are doubtful; see the notes after them.", "structure": {"cell": {"a": 4.311, "b": 15.936, "c": 4.596}, "sites": [["La", "4c", 0, 0.1078, 0.25], ["Ni", "4c", 0, 0.3122, 0.25], ["As", "4c", 0, 0.4607, 0.25], ["As", "4c", 0, 0.7488, 0.25]], "relaxed_in": "r²SCAN", "before_relaxation": {"source": "a calculated one from the Alexandria database", "space_group": "Cmcm", "cell": {"a": 4.286, "b": 16.1, "c": 4.64}, "sites": [["La", "4c", 0, 0.1067, 0.25], ["Ni", "4c", 0, 0.3132, 0.25], ["As", "4c", 0, 0.4605, 0.25], ["As", "4c", 0, 0.7475, 0.25]]}}, "values": {"formation_energy_eV_per_atom": -1.013, "energy_above_hull_meV_per_atom": 56, "cohesive_energy_eV_per_atom": 4.59, "band_gap_eV": 0.0, "states_at_fermi_level_per_eV_per_atom": 0.45, "unenhanced_sommerfeld_coefficient_mJ_per_K2_per_mol_of_atoms": 1.06, "density_g_per_cm3": 7.31, "volume_Å3_per_atom": 19.73, "magnetic_order": "none", "dimensions_of_bonding": 3, "is_polar": false, "nearest_neighbours_Å": {"Ni–As": 2.37, "La–As": 3.11}, "neighbours": {"La": "10 As at 3.11 to 3.33 Å and 5 Ni (1 at 3.26 and 4 at 3.40 Å)", "Ni": "5 As (1 at 2.37, 2 at 2.38 and 2 at 2.50 Å) and 5 La (1 at 3.26 and 4 at 3.40 Å) [NiAs₅ square pyramid]", "As1": "1 Ni at 2.37 Å, 2 As at 2.62 Å and 6 La (2 at 3.18 and 4 at 3.33 Å)", "As2": "4 Ni (2 at 2.38 and 2 at 2.50 Å) and 4 La (2 at 3.11 and 2 at 3.24 Å)"}, "shortest_distances_of_other_pairs_Å": {"Ni–Ni": 3.72}, "lowest_mixture_of_other_formulas": [{"formula": "LaAs", "space_group": "Fm-3m", "share_of_atoms": 0.5, "formation_energy_eV_per_atom": -1.838, "structure_is_from": "the Materials Project"}, {"formula": "Ni11As8", "space_group": "P4_12_12", "share_of_atoms": 0.339, "formation_energy_eV_per_atom": -0.309, "structure_is_from": "the Materials Project"}, {"formula": "NiAs2", "space_group": "Pnnm", "share_of_atoms": 0.161, "formation_energy_eV_per_atom": -0.28, "structure_is_from": "the Materials Project"}], "energy_above_that_mixture_meV_per_atom": 56}, "notes_on_the_results": {"notes": ["Through its 10 As, La shares faces with 6 La and 5 Ni, edges with 8 La, and corners with 4 La and 6 Ni. Through its 5 As, Ni shares faces with 5 La, edges with 4 Ni, and corners with 6 La and 4 Ni (Ni–As–Ni 130 to 134°).", "Another structure of this formula, one from Alexandria in space group I-4m2, lies 13 meV per atom below the crystal. That structure has a formation energy of −1.027 eV per atom and 20.5 Å³ per atom, and is listed with 4 atoms in its primitive cell. On its own mesh of k-points, that structure's gap is zero in r²SCAN.", "No lower state came from starting with parallel or opposed spins. The first, coarse run had moments, which died in the relaxation."]}, "run_times": {"relaxation_and_ground_state": ["The learned potential PET-OMat, first guess at the structure, which DFT may not use (8 atoms): 9 s on 4 vCPUs (Intel Xeon).", "r²SCAN single point, 9 runs (8 atoms): from 11 s (240 k-points, light settings) to 48 s (216 k-points, spin-polarised, light settings) on 4 vCPUs (Intel Xeon), summing to 4.0 min.", "r²SCAN single point, 4 runs (16 atoms, spin-polarised, light settings): from 14 s (120 k-points) to 39 s (108 k-points) on 16 vCPUs (Intel Xeon), summing to 95 s.", "r²SCAN relaxation, 3 runs (8 atoms): from 19 s (576 k-points, 4 steps) to 23 s (280 k-points, spin-polarised, 6 steps) on 16 vCPUs (Intel Xeon), summing to 64 s.", "r²SCAN single point with band energies (8 atoms, 280 k-points, bands at 262 k-points): 16 s on 16 vCPUs (Intel Xeon).", "Together these used 63 vCPU-minutes."]}}